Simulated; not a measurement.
{"film": "amorphous InGaZnO₄ of low density (5.24 g/cm³)", "defect": "one added H", "method": "Plane-wave PAW DFT in VASP 6.6.1, with the potentials In_d, Ga_d_GW, Zn, O and H, at 450 eV, in a periodic amorphous cell of about 72 metal atoms, made self-consistent at the one k-point (¼, ¼, ¼). Each run begins with a rough one in PBEsol, which in a charged cell gives a BRMIX warning, as it starts from neutral atoms. Every run is a single point at a structure that r²SCAN relaxed in our DFT code, in a cell that a learned potential had quenched. A defect's structure is a minimum from a search about one site. It needn't be the lowest there, nor its charge the stable one. The cell has one defect for about 100 O, and a uniform background cancels any charge. Its O are matched to the perfect film's by the least movement, which also names any vacant site, and a distance from the defect is from the nearest of that site and its H. The O K edge is the absorption of X-rays by one O's 1s electron, in the dipole approximation, as the mean of three polarisations. The cell is made self-consistent, without spin, with a whole 1s electron or half of one taken from that O and from the cell, in the meta-GGA r²SCAN or LAK. With that density held, the empty levels are found at four special k-points. A line's energy is its level, plus the cost in total energy of the whole hole in the same functional, plus one constant for each method, which puts crystalline ZnO's highest peak at 537.6 eV, the median of seven published spectra, which span 1.1 eV. Lines are Gaussians, 1 eV wide at half height, and there are no vibrations or excitations of a second electron. Everything is for 528 to 548 eV. The edge is where the cross-section first reaches 0.25 Mb, the mean energy is weighted by it, and a peak is a maximum that stands out by 3% of the highest. An initial-state shift is the depth of r²SCAN's 1s level with no hole, less the mean in the perfect cell. For that, the levels of the half of the atoms that lie furthest from the defect are aligned with the perfect cell's. The O is the hydroxyl's, or at a vacancy the one within 4 Å whose level the vacancy changes most, up or down. It's compared with the O at the same site of the perfect film. A film's spectrum would be the mean over all its O. The initial-state shifts aren't corrected for the charged defect's periodic images or background. In, Ga and Zn count as bonded to O within 2.65, 2.35 and 2.5 Å, and to H within 2.45, 2.2 and 2.25, and H to O within 1.3.", "film's_making": "The film is modelled by 8 cubic, periodic and stoichiometric cells of 168 atoms, with no surface and no hydrogen of their own. A learned potential cooled each from a melt, at 10 K/ps from 1,900 to 700 K, in a swollen box that it then released, which left it less dense, with wider voids. r²SCAN relaxed the cells to zero pressure, though a cube keeps a shear stress of about 1 GPa, and aged them: it put a vacancy (neutral, and +2) or a proton at each O, or a hydride beside each metal atom, relaxed, undid that and relaxed again, and kept any form that was over 0.04 eV lower with no O–O or metal–metal bond. A wider search can still find lower ones. A sputtered or ALD film isn't made so, and its structure may differ.", "known_errors": "At three sites in r²SCAN with a whole hole, a 3×3×3 mesh in place of the four k-points changed the cross-section by 1% on average, and moved the edge and peaks by at most 0.1 eV, though a faint peak can come or go. No larger cell was tried, and no second code has repeated a spectrum.", "lab_check": "Six measured peaks of crystalline β-Ga₂O₃, In₂O₃ and Mg(OH)₂ were compared with our nearest ones. On the scale that we had fixed beforehand, from the highest peaks of ZnO and MgO, r²SCAN's with a whole hole were 1.0 eV off on average, or 30% of the peaks' spacing, which misses our bar of 15%. That matched different peaks of MgO, so after seeing the spectra we set the scale here on ZnO alone. On it the miss is 0.5 eV (15%) with a whole hole in either functional, which is no fresh test. Half a hole does as well on the oxides, but gives no separate first peak in the hydroxide. The heights weren't checked, and we found no measured spectrum of a film like these or of a defect.", "series": "O K edges: added H atoms in amorphous InGaZnO₄ of low density (5.24 g/cm³)", "cell": {"name": "cell 7, site 163", "atoms_with_no_defect": "In24 Ga24 Zn24 O96", "side_Å": 13.43, "film's_density_g/cm³": 5.24}, "charge": "+1", "hydrogen_is": "a hydroxyl", "atoms_within_4_Å_of_the_defect_or_described_below,_by_their_numbers_in_this_cell,_xyz_in_Å": "H 168: 0.00 0.00 0.00; O 125: 0.63 -0.74 -0.07; O 112: -1.11 1.99 0.55; Zn 61: 1.27 -0.76 -1.93; In 8: -0.26 -2.60 0.41; O 79: 1.04 0.49 2.40; O 132: 1.96 2.03 0.10; In 21: 2.70 0.23 0.91; O 107: -1.18 -1.29 -2.32; O 82: 0.68 1.02 -2.66; In 0: 0.59 2.63 1.51; Ga 35: -2.50 1.27 1.49; Ga 34: -0.34 -0.43 3.19; Ga 45: -1.08 0.50 -3.01; O 166: -0.54 -2.11 2.45; O 75: -3.27 -0.04 0.52; O 163: 3.14 -0.39 -1.22; Zn 54: 1.36 2.64 -1.69; O 88: -2.31 1.50 -2.17; O 165: -2.21 -2.85 -0.06; Zn 56: -1.62 3.02 -1.15; O 130: -2.02 0.34 3.02; Ga 29: -2.63 -2.34 -1.78", "O": "atom 125", "is": "a hydroxyl's O", "neighbours_(and_how_many_O_each_metal_has)": "Zn at 1.97 Å (4 O), In at 2.12 Å (4 O), In at 2.49 Å (6 O); H at 0.975 Å", "from_the_defect_Å": 0.97, "in_the_perfect_film": "Zn at 1.87 Å (4 O), In at 2.00 Å (4 O), In at 2.16 Å (6 O)", "moved_from_there_Å": 0.23, "initial-state_shift_in_r²SCAN_eV": 1.38, "of_which_the_change_from_the_perfect_film_eV": 1.99, "absorption_in_the_perfect_film": {"cross-section_in_Mb_at_every_0.5_eV_from_528_eV": {"r²SCAN, whole hole": "0.00 0.00 0.00 0.01 0.06 0.16 0.33 0.50 0.50 0.45 0.48 0.53 0.61 0.77 0.85 0.76 0.68 0.69 0.68 0.66 0.70 0.72 0.70 0.66 0.59 0.52 0.48 0.45 0.40 0.37 0.36 0.36 0.35 0.36 0.39 0.41 0.39 0.39 0.39 0.36 0.34", "r²SCAN, half a hole": "0.00 0.00 0.01 0.03 0.09 0.20 0.37 0.50 0.51 0.48 0.50 0.55 0.66 0.81 0.85 0.81 0.79 0.76 0.70 0.74 0.87 0.96 0.94 0.86 0.74 0.65 0.60 0.54 0.48 0.46 0.45 0.44 0.43 0.45 0.47 0.46 0.45 0.45 0.43 0.39 0.38", "LAK, whole hole": "0.00 0.00 0.00 0.02 0.09 0.19 0.34 0.47 0.47 0.44 0.48 0.54 0.66 0.82 0.84 0.73 0.66 0.64 0.61 0.60 0.67 0.70 0.69 0.64 0.57 0.51 0.49 0.44 0.39 0.35 0.35 0.35 0.35 0.36 0.38 0.40 0.40 0.38 0.37 0.35 0.32"}, "peaks_in_eV_(and_Mb)": {"r²SCAN, whole hole": "531.7 (0.52), 534.9 (0.85), 538.4 (0.72), 545.5 (0.41)", "r²SCAN, half a hole": "531.8 (0.52), 534.9 (0.86), 538.7 (0.96), 545.0 (0.47)", "LAK, whole hole": "531.7 (0.48), 534.8 (0.86), 538.6 (0.70), 545.6 (0.40)"}, "edge_eV": {"r²SCAN, whole hole": 530.8, "r²SCAN, half a hole": 530.66, "LAK, whole hole": 530.73}, "mean_energy_eV": {"r²SCAN, whole hole": 538.52, "r²SCAN, half a hole": 538.69, "LAK, whole hole": 538.46}}, "absorption_with_the_defect": {"cross-section_in_Mb_at_every_0.5_eV_from_528_eV": {"r²SCAN, whole hole": "0.00 0.00 0.00 0.00 0.00 0.00 0.00 0.00 0.01 0.04 0.11 0.25 0.45 0.58 0.84 1.24 1.36 1.36 1.30 1.15 0.90 0.78 0.74 0.64 0.56 0.56 0.59 0.59 0.57 0.58 0.52 0.41 0.38 0.38 0.36 0.34 0.33 0.33 0.35 0.36 0.38", "r²SCAN, half a hole": "0.00 0.00 0.00 0.00 0.00 0.00 0.00 0.00 0.01 0.05 0.14 0.29 0.39 0.38 0.40 0.51 0.72 1.09 1.38 1.36 1.23 1.20 1.06 0.88 0.81 0.83 0.81 0.78 0.75 0.74 0.62 0.53 0.52 0.50 0.46 0.43 0.41 0.41 0.42 0.42 0.43", "LAK, whole hole": "0.00 0.00 0.00 0.00 0.00 0.00 0.00 0.00 0.01 0.05 0.12 0.23 0.46 0.68 1.00 1.29 1.29 1.30 1.25 1.09 0.85 0.72 0.66 0.59 0.54 0.55 0.58 0.58 0.57 0.56 0.52 0.43 0.38 0.37 0.35 0.33 0.33 0.32 0.33 0.34 0.36"}, "peaks_in_eV_(and_Mb)": {"r²SCAN, whole hole": "536.0 (1.36), 541.1 (0.59)", "r²SCAN, half a hole": "537.2 (1.41)", "LAK, whole hole": "535.7 (1.31), 541.4 (0.58)"}, "edge_eV": {"r²SCAN, whole hole": 533.5, "r²SCAN, half a hole": 533.36, "LAK, whole hole": 533.54}, "mean_energy_eV": {"r²SCAN, whole hole": 539.25, "r²SCAN, half a hole": 539.97, "LAK, whole hole": 539.18}}, "change_from_the_perfect_film_eV": {"edge": {"r²SCAN, whole hole": 2.7, "r²SCAN, half a hole": 2.7, "LAK, whole hole": 2.81}, "mean energy": {"r²SCAN, whole hole": 0.74, "r²SCAN, half a hole": 1.28, "LAK, whole hole": 0.72}}, "run_times": ["r²SCAN ground state, with core levels and field gradients, in VASP, 2 runs (168 to 169 atoms): 525 to 657 s each on 16 vCPUs (AMD EPYC).", "r²SCAN single point with a core hole, and its absorption at that density, in VASP, 2 runs (168 to 169 atoms): 1,816 to 2,661 s each on 16 vCPUs (AMD EPYC, Intel Xeon).", "r²SCAN single point with half a core hole, and its absorption at that density, in VASP, 2 runs (168 to 169 atoms): 1,883 to 2,478 s each on 16 vCPUs (AMD EPYC).", "LAK single point with a core hole, and its absorption at that density, in VASP, 2 runs (168 to 169 atoms): 1,890 to 4,128 s each on 16 vCPUs (AMD EPYC, Intel Xeon).", "LAK ground state, with core levels and field gradients, in VASP, 2 runs (168 to 169 atoms): 810 to 818 s each on 16 vCPUs (AMD EPYC, Intel Xeon)."]}